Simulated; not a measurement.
{"formula": "BiTe2", "space_group": "C2/m", "property": "electronic permittivity and Born charges", "method": {"name": "HSE06 perturbation theory, with the ions held, on the structure from r²SCAN+rVV10", "program": "dft", "known_error": "In our tests of HSE06 on 19 crystals without moments, the electronic permittivity was typically 2% from the measured one, and at worst 35% too low."}, "notes": ["The structure's stability wasn't tested in HSE06.", "The remaining notes are on the crystal's structure and ground state.", "Without spin–orbit coupling, the gap in r²SCAN+rVV10 of a compound of Pb, Bi or Po can be far wider than the real one, as it is in PbTe and Bi₂Te₃.", "With spin–orbit coupling a gap in r²SCAN+rVV10 is usually too narrow, so it needn't be nearer the real one than the gap without."], "caution": "Some of these results are doubtful; see the notes after them.", "values": {"electronic_permittivity": null, "refractive_index": null, "principal_refractive_indices": null, "birefringence": null, "reflectance_below_the_gap": null, "electronic_polarisability_Å3_per_formula_unit": null, "electronic_permittivity_tensor": null, "born_charges_e": null}, "structure": {"cell": {"a": 18.362, "b": 4.422, "c": 13.193, "beta": 128.14}, "sites": [["Bi", "4i", 0.1164, 0, 0.4045], ["Bi", "4i", 0.1969, 0, 0.0854], ["Te", "4i", 0.1542, 0, 0.8325], ["Te", "4i", 0.2954, 0, 0.6616], ["Te", "4i", 0.4082, 0, 0.4494], ["Te", "4i", 0.4624, 0, 0.0645]], "relaxed_in": "r²SCAN+rVV10", "starting_structure": "a guess, made by putting other elements into another crystal's structure, and relaxing or resizing it with learned potentials"}, "ground_state": {"method": "r²SCAN+rVV10", "program": "dft", "energy_above_hull_meV_per_atom": 47, "magnetic_order": "none"}, "notes_on_the_results": {"notes": ["The numbers that follow are only as calculated, and are too unsure to count as results. The response to a field didn't converge with the k-points of our usual mesh, and no finer one was run.", "Electronic permittivity ε∞, with the ions held: 19.29 along b, and from 11.34 to 18.24 in the plane of a and c, with a mean of 16.29. Well below the gap and above the vibrations, the mean gives a refractive index of 4.036, and the birefringence is 1.024. Light that passes straight through the layers has indices of 4.269 and 4.392, which differ by 0.123.", "Born charges in e, as means over directions: Bi1 +5.37 (principal values +2.25, +5.66 and +8.19), Bi2 +5.34 (principal values +2.89, +5.40 and +7.73), Te1 −3.06 (principal values −3.97, −3.78 and −1.44), Te2 −3.24 (principal values −5.09, −3.73 and −0.92), Te3 −2.06 (principal values −3.42, −2.63 and −0.13), Te4 −2.34 (principal values −3.44, −3.36 and −0.21).", "Where the gap without exact exchange is narrow or closed, as it is here, HSE06's electronic permittivity can be far off.", "Spin–orbit coupling closes the gap in r²SCAN+rVV10, so these values, which leave it out, may be far off.", "The remaining notes are on the crystal's structure and ground state.", "Learned potentials relaxed some other structures of this formula and put them higher, and DFT didn't calculate them, so one may still be lower."]}, "run_times": {"this_property": ["HSE06 single point (12 atoms, 24 k-points): 31 s on 16 vCPUs (AMD EPYC).", "HSE06 DFPT permittivity and Born charges with their ground state (12 atoms, 24 k-points): 22 min on 32 vCPUs (AMD EPYC).", "Together these used 12 vCPU-hours."]}}